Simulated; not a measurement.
{"material": "amorphous SiO₂/largely crystalline HfO₂ with an oxide layer of 50% La and 50% Sc", "family": "dipole layers between amorphous silica and largely crystalline hafnia", "design": {"dopant": "La", "codopant": "Sc", "share": 50}, "added_cations_1e14_per_cm2": {"La": 3.63, "Sc": 3.63}, "method": "Learned potentials made this structure. NEP89 quenched the two films, and PET-MAD relaxed them, and then, with every mass set to 25 u, melted the middle of the stack at 5000 K, held it at 3200 K for 4.5 ps, cooled it to 1400 K in 9 ps and then to 100 K, and relaxed it. r²SCAN at 500 eV (PAW, Γ point, dipole correction) then relaxed it for up to 12 steps, towards 0.12 eV/Å. Atoms tagged 0 stayed where the potentials put them, and those tagged 2 moved as one body. The undoped stacks' and crystalline oxides' values were calculated beforehand in the DFT code, with the same PAW files. A threshold shift is the vacuum step of a blank, which is the same stack with a layer of HfO₂, less this stack's.", "check_against_measurements": "This method missed its check: for six elements, differences between mean shifts were 0.32 V off, where 0.25 was allowed and predicting no change gives 0.44. That supports a large change's direction, and not its size. The other quantities are unchecked. Measured with Sc alone, in other stacks: −0.05 V for a whole film of its oxide, with fixed charge taken out (Adachi et al., ECS Transactions 11(4), 157, 2007).", "limits": "There is no silicon channel, gate metal or fixed charge, and the layer was put at the interface by hand. The potentials have no explicit long-range electrostatics. PET-MAD's energies favour large dipoles more than r²SCAN's do, so it probably exaggerates differences between layers. The slab's free faces can set its gap. The melt's height is fixed by an assumed volume for each oxide, which the added thickness mostly repeats.", "note": "This is one small glass. Its step scatters from glass to glass by 0.6 to 1.2 V, depending on the layer, so only the mean of many is a prediction. A state's shares are as the DFT code divides it among the atoms, and another division would give other shares.", "zero_of_the_shifts": "The blank only adds HfO₂ to HfO₂, which should shift nothing, yet its vacuum step lies 0.26 ± 0.05 V from that of the stack with no layer, for an unknown cause. So the zero of these shifts is unsure by about that much, and those from the blank were mostly more negative than the measured ones.", "threshold_shift_of_all_cells_V": {"mean": -0.437, "standard_error": 0.065, "cells": 128, "mean_from_the_stack_with_no_layer": -0.172}, "r2SCAN": {"vacuum_step_hafnia_less_silica_eV": -1.427, "slab_gap_eV": 3.931, "highest_filled_state_shares": {"O": 0.95, "Si": 0.01, "Hf": 0.03, "Sc": 0.0, "La": 0.01}, "lowest_empty_state_shares": {"O": 0.4, "Si": 0.01, "Hf": 0.59, "Sc": 0.0, "La": 0.0}, "threshold_shift_V": -0.576, "largest_force_left_eV_per_angstrom": 0.061, "dopants": {"La": {"effective_coordination_number": 5.24, "oxygen_bond_angstrom": 2.437, "share_of_its_oxygens_on_Si": 0.64, "share_of_its_oxygens_on_Hf": 0.41}, "Sc": {"effective_coordination_number": 4.77, "oxygen_bond_angstrom": 2.048, "share_of_its_oxygens_on_Si": 0.33, "share_of_its_oxygens_on_Hf": 0.67}}, "Si_O_Si_bridges": 38, "oxygens_on_one_Si": 21, "O_O_bonds": 0}, "structure_from_the_learned_potentials": {"cell_angstrom": [10.5, 10.5, 30.0], "elements": "O O Si O Si Si Si O O O O Si O O O O O O O Si O Si O Si O Si Si O O Si O Si O O O O O Si O O Si O Si Si O O Si O O O O Si Si O O O Si O Si O O O O O O O O Si O Si Si O Hf O O Hf O Hf O O Hf O Hf O O O O O Hf Hf O O Hf O O O O Hf O O Hf O O O O O O O Hf Hf O O O O Hf O Hf O Hf Hf O O Hf Hf Hf O O Hf O O Hf O Hf O O O O Hf O Hf O O O O Sc Sc La O O O O O O O La Sc O O La O O O La Sc", "tags": "01110001101101101001010101101101101111000100010111111011000110001001110122111111122221211221121121211211112212212122222112221121222221112211212111111111111111111111", "positions_angstrom": [[1.367, 3.552, 9.317], [10.062, 5.317, 13.357], [6.936, 4.808, 9.826], [1.878, 4.662, 11.722], [2.68, 0.043, 7.522], [1.785, 3.06, 7.82], [7.221, 2.867, 6.206], [3.544, 0.168, 12.687], [9.132, 9.438, 11.406], [1.906, 1.447, 7.754], [5.46, 6.933, 13.222], [2.899, 9.214, 12.336], [5.672, 4.278, 8.909], [9.64, 0.682, 14.159], [2.981, 8.136, 13.548], [3.459, 10.0, 8.868], [3.297, 2.777, 13.691], [0.466, 3.497, 6.895], [2.461, 7.602, 8.847], [0.407, 4.906, 16.961], [6.526, 1.433, 5.804], [10.406, 7.546, 15.748], [8.234, 2.994, 7.558], [8.022, 10.319, 10.586], [9.153, 5.465, 6.828], [6.657, 6.051, 12.662], [10.304, 8.404, 20.748], [6.089, 9.77, 7.038], [8.779, 1.176, 10.18], [6.512, 1.302, 12.63], [8.081, 5.749, 9.146], [0.146, 8.89, 11.157], [1.863, 4.161, 16.791], [5.876, 3.805, 6.418], [9.548, 4.126, 16.588], [8.02, 7.063, 12.638], [6.353, 5.594, 11.113], [1.398, 3.352, 10.935], [10.291, 7.312, 8.141], [7.688, 7.738, 7.616], [4.943, 3.433, 7.729], [6.99, 2.756, 16.403], [8.811, 6.591, 7.949], [9.366, 3.856, 6.675], [3.839, 0.305, 6.374], [3.639, 8.546, 11.018], [5.399, 0.698, 6.77], [2.481, 2.151, 11.281], [10.323, 2.96, 11.352], [7.079, 4.828, 13.608], [0.012, 7.315, 11.633], [9.592, 6.752, 12.882], [8.796, 2.541, 11.033], [5.242, 8.067, 8.828], [7.864, 3.594, 10.308], [0.663, 2.838, 14.744], [3.756, 8.474, 9.4], [8.5, 3.417, 5.286], [6.584, 8.789, 8.206], [5.18, 2.035, 12.067], [10.011, 7.788, 14.151], [1.533, 9.385, 7.225], [3.312, 3.668, 7.519], [7.314, 9.8, 9.254], [6.853, 10.49, 11.698], [0.505, 9.265, 9.618], [5.182, 1.82, 7.961], [0.322, 1.267, 15.059], [7.901, 2.236, 12.41], [3.586, 1.79, 12.433], [1.046, 8.33, 8.404], [1.318, 9.53, 12.042], [8.406, 9.639, 23.18], [4.908, 0.574, 24.707], [6.464, 8.502, 18.49], [2.718, 2.625, 15.58], [1.547, 4.466, 21.048], [3.154, 6.944, 20.672], [10.108, 8.427, 19.122], [5.656, 9.809, 20.887], [3.807, 5.284, 17.369], [10.154, 5.507, 22.898], [1.402, 4.388, 23.184], [3.156, 0.251, 22.895], [3.155, 5.498, 22.889], [8.654, 8.885, 21.065], [10.156, 0.256, 22.887], [10.428, 1.134, 16.639], [10.073, 1.567, 20.811], [6.656, 6.974, 24.28], [1.404, 0.573, 24.708], [2.975, 6.148, 18.942], [6.751, 8.165, 20.471], [1.402, 3.015, 24.658], [8.341, 4.71, 21.073], [3.562, 6.295, 15.641], [4.901, 3.016, 24.662], [6.465, 5.0, 20.069], [3.154, 2.972, 22.702], [7.719, 6.54, 19.479], [3.128, 3.18, 20.479], [8.403, 5.827, 24.714], [0.737, 6.995, 20.825], [9.992, 3.2, 19.716], [1.766, 10.274, 18.22], [1.629, 1.709, 20.644], [10.155, 8.23, 22.701], [6.655, 8.228, 22.697], [10.017, 9.732, 17.668], [10.156, 6.977, 24.286], [4.905, 5.825, 24.703], [0.675, 6.127, 15.834], [10.156, 2.98, 22.7], [4.775, 4.249, 21.095], [3.156, 6.972, 24.277], [3.155, 8.224, 22.693], [10.157, 1.723, 24.282], [6.657, 0.255, 22.89], [6.656, 1.721, 24.285], [5.33, 2.576, 17.485], [8.091, 1.34, 20.943], [8.407, 0.573, 24.708], [1.405, 9.638, 23.179], [3.156, 1.721, 24.286], [10.248, 5.148, 20.3], [4.117, 1.39, 20.312], [8.405, 8.268, 24.653], [2.556, 10.493, 19.958], [4.905, 8.266, 24.651], [8.407, 3.015, 24.655], [4.905, 4.384, 23.183], [6.656, 5.503, 22.892], [8.406, 4.39, 23.185], [3.345, 8.707, 20.023], [6.546, 0.775, 14.135], [6.151, 0.809, 18.406], [1.408, 8.267, 24.652], [4.907, 9.638, 23.179], [0.947, 9.642, 21.059], [6.218, 1.202, 20.398], [1.408, 5.826, 24.709], [4.36, 3.732, 16.086], [6.65, 2.976, 22.704], [8.194, 10.162, 16.738], [7.26, 6.966, 17.482], [6.131, 9.743, 17.041], [8.648, 2.269, 17.906], [5.794, 5.481, 17.983], [0.797, 8.821, 16.195], [0.165, 5.517, 18.425], [4.318, 9.186, 16.245], [5.267, 6.751, 20.694], [1.869, 0.696, 14.993], [3.783, 1.327, 16.752], [2.067, 5.688, 13.621], [4.658, 7.717, 14.864], [9.102, 7.596, 16.667], [9.786, 0.572, 19.135], [8.556, 3.488, 14.5], [6.506, 3.119, 19.279], [3.8, 3.534, 18.631], [6.562, 8.042, 15.784], [8.058, 9.508, 14.368], [2.616, 10.038, 16.45]]}, "structure_after_r2SCAN": {"cell_angstrom": [10.5, 10.5, 30.0], "elements": "O O Si O Si Si Si O O O O Si O O O O O O O Si O Si O Si O Si Si O O Si O Si O O O O O Si O O Si O Si Si O O Si O O O O Si Si O O O Si O Si O O O O O O O O Si O Si Si O Hf O O Hf O Hf O O Hf O Hf O O O O O Hf Hf O O Hf O O O O Hf O O Hf O O O O O O O Hf Hf O O O O Hf O Hf O Hf Hf O O Hf Hf Hf O O Hf O O Hf O Hf O O O O Hf O Hf O O O O Sc Sc La O O O O O O O La Sc O O La O O O La Sc", "tags": "01110001101101101001010101101101101111000100010111111011000110001001110122111111122221211221121121211211112212212122222112221121222221112211212111111111111111111111", "positions_angstrom": [[1.367, 3.552, 9.317], [10.008, 5.337, 13.298], [6.925, 4.823, 9.825], [1.875, 4.64, 11.702], [2.68, 0.043, 7.522], [1.785, 3.06, 7.82], [7.221, 2.867, 6.206], [3.555, 0.161, 12.67], [9.128, 9.431, 11.387], [1.906, 1.447, 7.754], [5.509, 7.142, 13.131], [2.876, 9.231, 12.313], [5.672, 4.278, 8.909], [9.584, 0.633, 14.052], [2.928, 8.144, 13.509], [3.459, 10.0, 8.868], [3.284, 2.749, 13.648], [0.466, 3.497, 6.895], [2.461, 7.602, 8.847], [0.312, 4.958, 16.885], [6.526, 1.433, 5.804], [10.337, 7.602, 15.679], [8.234, 2.994, 7.558], [8.019, 10.316, 10.585], [9.153, 5.465, 6.828], [6.641, 6.162, 12.599], [10.133, 8.459, 20.643], [6.089, 9.77, 7.038], [8.76, 1.18, 10.179], [6.466, 1.311, 12.597], [8.081, 5.749, 9.146], [0.149, 8.909, 11.151], [1.751, 4.197, 16.705], [5.876, 3.805, 6.418], [9.456, 4.186, 16.496], [8.033, 7.114, 12.51], [6.314, 5.632, 11.079], [1.377, 3.332, 10.931], [10.291, 7.312, 8.141], [7.688, 7.738, 7.616], [4.943, 3.433, 7.729], [6.868, 2.835, 16.326], [8.811, 6.591, 7.949], [9.366, 3.856, 6.675], [3.839, 0.305, 6.374], [3.622, 8.552, 11.01], [5.399, 0.698, 6.77], [2.444, 2.116, 11.252], [10.3, 2.961, 11.341], [7.015, 4.956, 13.581], [0.053, 7.326, 11.598], [9.582, 6.78, 12.816], [8.772, 2.547, 11.024], [5.242, 8.067, 8.828], [7.853, 3.61, 10.303], [0.578, 2.843, 14.637], [3.756, 8.474, 9.4], [8.5, 3.417, 5.286], [6.584, 8.789, 8.206], [5.149, 2.03, 11.986], [9.984, 7.822, 14.074], [1.533, 9.385, 7.225], [3.312, 3.668, 7.519], [7.314, 9.8, 9.254], [6.859, 10.481, 11.707], [0.505, 9.265, 9.618], [5.182, 1.82, 7.961], [0.237, 1.271, 14.951], [7.848, 2.253, 12.384], [3.565, 1.776, 12.389], [1.046, 8.33, 8.404], [1.304, 9.58, 12.028], [8.217, 9.681, 23.079], [4.719, 0.617, 24.606], [6.36, 8.564, 18.393], [2.617, 2.64, 15.503], [1.371, 4.531, 20.949], [2.975, 6.956, 20.583], [9.95, 8.482, 19.019], [5.486, 9.859, 20.763], [3.685, 5.332, 17.284], [9.964, 5.549, 22.798], [1.212, 4.43, 23.083], [2.967, 0.293, 22.795], [2.965, 5.54, 22.788], [8.486, 8.943, 20.962], [9.967, 0.298, 22.787], [10.324, 1.182, 16.528], [9.906, 1.604, 20.726], [6.467, 7.016, 24.18], [1.215, 0.615, 24.608], [2.824, 6.191, 18.843], [6.583, 8.214, 20.361], [1.212, 3.057, 24.557], [8.147, 4.758, 20.986], [3.518, 6.328, 15.541], [4.712, 3.059, 24.561], [6.291, 5.054, 19.969], [2.964, 3.015, 22.601], [7.589, 6.585, 19.392], [2.952, 3.235, 20.373], [8.214, 5.869, 24.614], [0.556, 7.049, 20.737], [9.807, 3.251, 19.641], [1.653, 10.363, 18.163], [1.464, 1.761, 20.563], [9.965, 8.272, 22.6], [6.466, 8.27, 22.596], [9.905, 9.798, 17.577], [9.966, 7.019, 24.185], [4.716, 5.867, 24.602], [0.602, 6.183, 15.778], [9.967, 3.022, 22.6], [4.588, 4.312, 20.998], [2.967, 7.014, 24.176], [2.966, 8.266, 22.592], [9.967, 1.765, 24.181], [6.468, 0.298, 22.789], [6.467, 1.763, 24.185], [5.212, 2.629, 17.402], [7.933, 1.369, 20.909], [8.217, 0.616, 24.607], [1.216, 9.68, 23.078], [2.966, 1.764, 24.185], [10.057, 5.2, 20.204], [3.969, 1.46, 20.239], [8.215, 8.311, 24.553], [2.422, 10.545, 19.906], [4.715, 8.308, 24.55], [8.218, 3.057, 24.555], [4.715, 4.426, 23.082], [6.467, 5.545, 22.791], [8.216, 4.432, 23.085], [3.136, 8.729, 19.963], [6.452, 0.791, 14.1], [6.042, 0.864, 18.323], [1.218, 8.309, 24.551], [4.717, 9.68, 23.079], [0.763, 9.705, 20.966], [6.072, 1.259, 20.311], [1.218, 5.868, 24.609], [4.231, 3.773, 16.014], [6.461, 3.018, 22.604], [8.098, 10.22, 16.647], [7.164, 7.023, 17.402], [6.053, 9.825, 16.946], [8.529, 2.314, 17.798], [5.658, 5.548, 17.909], [0.726, 8.864, 16.146], [0.05, 5.561, 18.346], [4.241, 9.239, 16.166], [5.102, 6.807, 20.585], [1.788, 0.706, 14.92], [3.684, 1.359, 16.685], [2.038, 5.756, 13.559], [4.615, 7.777, 14.807], [9.002, 7.646, 16.547], [9.63, 0.628, 19.042], [8.497, 3.571, 14.425], [6.365, 3.168, 19.195], [3.67, 3.591, 18.542], [6.483, 8.096, 15.717], [7.963, 9.497, 14.261], [2.533, 10.076, 16.397]]}, "run_times": ["melt and quench of 2 cells with the learned potential PET-MAD, 64 runs (164 atoms): 2,180 to 5,998 s each on 4 vCPUs (AMD EPYC, Intel Xeon).", "r²SCAN relaxation, 128 runs (164 atoms): 141 to 934 s each on 16 vCPUs (AMD EPYC, Intel Xeon).", "HSE06 single point, 4 runs (164 atoms): 595 to 769 s each on 16 vCPUs (AMD EPYC, Intel Xeon)."]}